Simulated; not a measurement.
{"formula": "Ni3RhPt2", "space_group": "P4/mmm", "property": "magnetic ground state among collinear orders", "method": {"name": "r²SCAN", "program": "dft", "known_error": "On metals of V to Ni other than oxides and halides in our tests, it told rightly whether a magnet has a net moment or is an antiferromagnet in 82 of 96, made strong magnets' net moments 14% too large on average, and gave moments to 13 of 22 that have no magnetic order. Its competing phases and elements may have used any of our builds. Put on one zero, their energies agreed within 0.13 meV per atom in nine of ten, but about one magnetic run in fifty ended in another state."}, "notes": ["The moments are spins alone, and a site's is that within a sphere whose radius is about 0.4 of its atom's shortest bond.", "A label such as Ni1 counts that element's sites, in the structure's order.", "The values with spin–orbit coupling rest on a further run, with no atom moved and the spins started along c. All the others leave it out.", "Moments that are too large can reverse the polarisation's sign, as they do in iron.", "In our tests r²SCAN made most magnetic metals' net moments too large, a few by over half. A weak moment can be several times too large, and even a large one may not be real.", "The magnetic orders were compared without spin–orbit coupling, which is strong on Rh, and can change which is lowest."], "caution": "Some of these results are doubtful; see the notes after them.", "values": {"magnetic_order": "ferromagnetic", "kind_of_order_is_decided_in_this_method": true, "net_moment_μB_per_formula_unit": 4.43, "magnetisation_T": 0.67, "site_moments_μB": {"Ni1": 1.0, "Ni2": 0.99, "Rh": 0.99, "Pt": 0.36}, "spin_polarisation_at_fermi_level_percent": -59, "with_spin_orbit": {"sizes_of_spin_moments_μB": {"Ni": 0.95, "Rh": 0.94, "Pt": 0.34}, "net_spin_moment_μB_per_formula_unit": 4.21}, "without_it_on_the_same_k_points": {"sizes_of_spin_moments_μB": {"Ni": 0.96, "Rh": 0.95, "Pt": 0.35}, "net_spin_moment_μB_per_formula_unit": 4.27}, "list_of_orders": [{"order": "parallel spins", "energy_meV_per_magnetic_atom": 0}, {"order": "spins opposed in none of the Ni1–Ni1 pairs at 2.68 Å, none of the Ni2–Ni2 pairs at 3.50 Å and all of the Ni1–Ni2 pairs at 3.63 Å (0.1 μB on Pt)", "energy_meV_per_magnetic_atom": 27}, {"order": "spins opposed in all of the Ni1–Ni1 pairs at 2.68 Å, all of the Ni2–Ni2 pairs at 3.50 Å and all of the Ni1–Ni2 pairs at 3.63 Å (no moment on Rh and no moment on Pt)", "energy_meV_per_magnetic_atom": 34}]}, "structure": {"cell": {"a": 2.682, "c": 10.769}, "sites": [["Ni", "1a", 0, 0, 0], ["Ni", "2g", 0, 0, 0.3375], ["Rh", "1d", 0.5, 0.5, 0.5], ["Pt", "2h", 0.5, 0.5, 0.1669]], "relaxed_in": "r²SCAN", "starting_structure": "a calculated one from the Alexandria database"}, "ground_state": {"method": "r²SCAN", "program": "dft", "energy_above_hull_meV_per_atom": 21}, "notes_on_the_results": {"notes": ["By their coarse meshes of k-points, the list's energies can be several meV off.", "The polarisation is averaged over about 0.1 eV, and is negative since it favours the minority spin.", "This is the lowest state found from 26 collinear starts. The list's distances and energies, per Ni or Rh atom, are from rougher runs with fewer k-points, on the structure relaxed from parallel spins. With the two compared states relaxed and with the full k-points, the best other state lies 25 meV per Ni or Rh atom higher. The list leaves out further states, from +50 up."]}}